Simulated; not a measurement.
{"what": "The passage of one In atom through monolayer 1H-WSe₂ with a vacancy of one W and three of its Se neighbours (cut from the upper face).", "series": ["Metals through monolayer 1H-WSe₂ with a vacancy of one W and three of its Se neighbours (cut from the upper face) (the metal changes)", "In through openings in monolayer 1H-WSe₂ (the opening changes)"], "method": "Plane-wave PAW DFT in our DFT code, with a smooth cutoff about 450 eV, Gaussian smearing of 0.01 eV, a dipole correction and a search for lower electronic states at each minimum and top. Structures, and every value that names no other method, are from r²SCAN+rVV10 on Γ alone, at its own lattice constant. The values of HSE06+rVV10, rev-vdW-DF2, RPBE are single points at those structures, and not their own minima or saddles. HSE06's rVV10 has our DFT code's own fitted damping. RPBE has no dispersion. Each value under energies includes the change that r²SCAN+rVV10 gave on a Γ-centred 3×3 k-mesh. The periodic cell is neutral, with one guest, and the sheet free-standing, with no substrate, metal film or field. Energies are static, with no zero-point or thermal terms, and with collinear spin and no spin–orbit coupling.", "search": "The learned potential PET-MAD-S 1.6 proposed the structures: it dropped the atom on up to ten spots of each face (or of one, where they're alike) and put it at 16 random places in the sheet, all within 2.5 Å of the defect's middle, and relaxed 13 ways through, of which 1 had its minima relaxed in DFT. The minima and tops given here were then relaxed in r²SCAN+rVV10, with every atom free and the cell fixed, the tops by a climbing elastic band. The atom was also dropped into the widest channel in r²SCAN+rVV10 itself. The path is the lowest over all those hops, which may be joined through copies by symmetry. Hops that looked far lower than the highest weren't climbed. No path was tried on which the atom stays behind in place of one of the sheet's, so a lower route may exist.", "lab_check": "The barriers are unchecked, as we found no measured one for a metal's passage through a known opening. Against related measurements, mostly on supported sheets or bulk crystals, r²SCAN+rVV10 missed two of our marks. Taking a top under the free atom's energy plus 0.3 eV as passable, it gave 4 of 5 reported outcomes (3 of them inferred with DFT's help), but not the only one that was blocked, Au at bilayer silica. For K on graphene it gave a binding 46% (0.46 eV) stronger, and a height just over 7% lower, than those on graphite, against marks of 25% and 7%. It met our marks on 6 bond lengths in graphene's holes (1.2% off on average; 4 are EXAFS fits of N-doped carbon powders) and on adatoms' sites and magnetism (5 of 6 right, but not Co's site).", "known_errors": "The search can miss a lower path or minimum. A second one, with other random starts and twice the effort, moved 5 of 58 random cases' barriers by over 0.1 eV: one down by 0.4 eV (53%), and four up by 8 to 14%. Another learned potential led DFT to a barrier over 0.1 eV lower in 2 of 27 (by 4 to 5%), and to such a deeper minimum in 1 of 28 (by 7% of its binding). Cells about twice as large moved 10 barriers by 0.05 eV on average (1.5% of their mean, but 45% of the smallest), and their binding energies by up to 7%, though the cases that depend most on the k-mesh weren't among them. In 4 cases VASP, on the same structures, differed by up to 0.02 eV in the barrier (at most 8%) and up to 0.13 eV in the binding energy (29% of that one).", "definitions": "A minimum counts if the guest has pulled none of the sheet's atoms from its place and lies within 3.3 Å of the defect's axis, or else only where no other was found. A landing is the lowest such one that an atom dropped from that side relaxed into, which can lie within the sheet, or at which the proposed paths stopped at over 2.2 Å from the middle on that side, if the way from there has the same top. A barrier is the path's top over that landing, so it leaves out the energy to get away again afterwards. The binding energy is the free atom's and the empty sheet's, less that of the deepest minimum that counts, which needn't lie on the path. A height is over the sheet's middle plane, as that lies about the atom. The solid metal is tetragonal In.", "empty_sheet": {"cell": "W26Se51", "unstrained_lattice_constant_A": 3.299, "faces_are_alike": false, "widest_straight_channel_radius_to_the_nuclei_A": 1.76, "cell_moment_muB": {"r²SCAN+rVV10": 0.0, "HSE06+rVV10": 0.0, "rev-vdW-DF2": 0.0, "RPBE": 0.0}, "highest_filled_and_lowest_empty_level_from_the_upper_vacuum_eV": {"r²SCAN+rVV10": [-5.17, -4.31], "HSE06+rVV10": [-5.39, -4.2]}, "about": "This is the lowest form that was found from starts near the plain cut. One whose atoms have hopped to other sites could be lower.", "largest_move_as_the_opening_relaxed_A": 2.64, "rebuilt": "Its lowest form that was found, which is used here, has moved one Se from a height of -1.7 to 0.9 Å."}, "free_atom_moment_muB": {"r²SCAN+rVV10": 1.0, "HSE06+rVV10": 1.0, "rev-vdW-DF2": 1.0, "RPBE": 1.0}, "outcome": "In r²SCAN+rVV10 the opening holds the atom 1.7 eV more tightly than the perfect sheet does, so getting away costs more than passing.", "energies": {"barrier_from_above_eV": {"r²SCAN+rVV10": 0.5, "HSE06+rVV10": 0.39, "rev-vdW-DF2": 0.59, "RPBE": 0.71}, "barrier_from_below_eV": {"r²SCAN+rVV10": 0.42, "HSE06+rVV10": 0.29, "rev-vdW-DF2": 0.54, "RPBE": 0.66}, "binding_energy_eV": {"r²SCAN+rVV10": 2.64, "HSE06+rVV10": 2.9, "rev-vdW-DF2": 2.35, "RPBE": 1.69}, "top_over_the_free_atom_eV": {"r²SCAN+rVV10": -2.07, "HSE06+rVV10": -2.33, "rev-vdW-DF2": -1.83, "RPBE": -1.08}, "top_over_the_deepest_minimum_eV": {"r²SCAN+rVV10": 0.56, "HSE06+rVV10": 0.57, "rev-vdW-DF2": 0.52, "RPBE": 0.61}, "deepest_minimum_over_the_solid_metal_eV": {"r²SCAN+rVV10": 0.01}, "top_over_the_solid_metal_eV": {"r²SCAN+rVV10": 0.57}, "deepest_minimum_over_an_adatom_on_the_perfect_sheet_eV": {"r²SCAN+rVV10": -1.72, "HSE06+rVV10": -1.97, "rev-vdW-DF2": -1.43, "RPBE": -1.3}, "top_over_an_adatom_on_the_perfect_sheet_eV": {"r²SCAN+rVV10": -1.16, "HSE06+rVV10": -1.41, "rev-vdW-DF2": -0.91, "RPBE": -0.69}}, "agreement": {"barrier_from_above": "The 4 functionals span 0.32 eV (64% of r²SCAN+rVV10's value), and agree on the sign.", "binding_energy": "The 4 functionals span 1.21 eV (46% of r²SCAN+rVV10's value), and agree on the sign.", "top_over_the_free_atom": "The 4 functionals span 1.25 eV (60% of r²SCAN+rVV10's value), and agree on the sign."}, "rates": {"about": "log₁₀ of the passages a second of an atom at the upper landing, by Arrhenius's law with an assumed, and not calculated, attempt frequency of 10¹³ per second. It leaves out getting away on the far side, and the atom's leaving by easier ways.", "at_100_C": {"r²SCAN+rVV10": 6.2, "HSE06+rVV10": 7.7, "rev-vdW-DF2": 5.0, "RPBE": 3.4, "spread_in_decades": 4.3}, "at_400_C": {"r²SCAN+rVV10": 9.3, "HSE06+rVV10": 10.1, "rev-vdW-DF2": 8.6, "RPBE": 7.7, "spread_in_decades": 2.4}}, "landing_from_above": {"height_A": 2.68, "nearest_neighbours_A": {"Se": [3.24], "W": [3.26, 3.32]}, "guest_hirshfeld_moment_muB": 0.03, "guest_bader_charge_e": 0.48, "largest_move_of_a_sheet_atom_A": 0.39, "cell_moment_muB": {"r²SCAN+rVV10": 1.0, "HSE06+rVV10": 1.0, "rev-vdW-DF2": 1.0, "RPBE": 1.0}, "highest_filled_and_lowest_empty_level_from_the_upper_vacuum_eV": {"r²SCAN+rVV10": [-4.83, -4.42], "HSE06+rVV10": [-5.09, -4.29]}}, "landing_from_below": {"height_A": -2.92, "nearest_neighbours_A": {"W": [3.3, 3.31]}, "guest_hirshfeld_moment_muB": 0.04, "guest_bader_charge_e": 0.48, "largest_move_of_a_sheet_atom_A": 0.41, "cell_moment_muB": {"r²SCAN+rVV10": 1.0, "HSE06+rVV10": 1.0, "rev-vdW-DF2": 1.0, "RPBE": 1.0}, "highest_filled_and_lowest_empty_level_from_the_upper_vacuum_eV": {"r²SCAN+rVV10": [-4.87, -4.55], "HSE06+rVV10": [-5.12, -4.43]}}, "deepest_minimum": {"height_A": 0.61, "nearest_neighbours_A": {"Se": [2.6], "W": [2.79, 2.92, 3.24]}, "guest_hirshfeld_moment_muB": 0.02, "guest_bader_charge_e": 0.56, "largest_move_of_a_sheet_atom_A": 0.78, "cell_moment_muB": {"r²SCAN+rVV10": 1.0, "HSE06+rVV10": 1.0, "rev-vdW-DF2": 1.0, "RPBE": 1.0}, "highest_filled_and_lowest_empty_level_from_the_upper_vacuum_eV": {"r²SCAN+rVV10": [-4.94, -4.56], "HSE06+rVV10": [-5.2, -4.44]}}, "top_of_the_path": {"height_A": 1.54, "nearest_neighbours_A": {"Se": [2.79], "W": [2.87, 2.92]}, "guest_hirshfeld_moment_muB": 0.34, "guest_bader_charge_e": 0.53, "largest_move_of_a_sheet_atom_A": 0.56, "cell_moment_muB": {"r²SCAN+rVV10": 1.0, "HSE06+rVV10": 1.0, "rev-vdW-DF2": 1.0, "RPBE": 1.0}, "highest_filled_and_lowest_empty_level_from_the_upper_vacuum_eV": {"r²SCAN+rVV10": [-4.92, -4.47], "HSE06+rVV10": [-5.12, -4.36]}, "energy_of_bending_the_sheet_alone_eV": 0.48}, "path": {"about": "From above to below, in r²SCAN+rVV10, without the finer mesh. Energies count from the landing from above, and the images' include the smearing's entropy.", "steps": [{"minimum_eV": 0.0, "height_A": 2.68, "nearest_neighbours_A": {"Se": [3.24], "W": [3.26, 3.32]}}, {"hop": "climbed", "top_eV": 0.5, "images_height_A": [2.68, 2.11, 1.54, 1.06, 0.82, 0.61], "images_eV": [0.0, 0.33, 0.5, 0.3, 0.06, -0.05], "images_cell_moment_muB": [1.0, 1.0, 1.0, 1.0, 1.0, 1.0]}, {"minimum_eV": -0.05, "height_A": 0.61, "nearest_neighbours_A": {"Se": [2.6], "W": [2.79, 2.92, 3.24]}}, {"hop": "climbed", "top_eV": 0.48, "images_height_A": [0.61, 0.31, -0.16, -0.8, -1.44, -1.8], "images_eV": [-0.05, 0.1, 0.34, 0.48, 0.39, 0.37], "images_cell_moment_muB": [1.0, 1.0, 1.0, 1.0, 1.0, 1.0]}, {"minimum_eV": 0.37, "height_A": -1.8, "nearest_neighbours_A": {"Se": [2.73, 2.73], "W": [2.82, 2.82]}}, {"hop": "climbed", "top_eV": 0.41, "images_height_A": [-1.8, -2.05, -2.36, -2.67, -2.92], "images_eV": [0.37, 0.41, 0.27, 0.23, 0.08], "images_cell_moment_muB": [1.0, 1.0, 1.0, 1.0, 1.0]}, {"minimum_eV": 0.08, "height_A": -2.92, "nearest_neighbours_A": {"W": [3.3, 3.31]}}], "crosses_this_far_from_the_axis_A": 0.5}, "structures": {"about": "Cartesian positions in Å, from r²SCAN+rVV10, of the guest and of 24 of the sheet's atoms about its way.", "cell": [[14.846, 8.572, 0.0], [-14.846, 8.572, 0.0], [0.0, 0.0, 17.0]], "empty": ["W 3.30 0.01 -0.01", "Se -3.05 1.76 1.53", "Se -3.29 1.90 -1.81", "Se 1.18 -0.68 0.91", "W -1.62 2.91 -0.21", "Se 0.07 1.68 -1.38", "Se -1.61 4.69 1.58", "Se -1.66 4.81 -1.79", "W 1.68 2.93 -0.11", "Se 3.20 1.92 1.63", "Se 3.30 1.84 -1.72", "W -1.69 -2.92 -0.11", "Se -0.06 -3.73 1.63", "Se 0.05 -3.77 -1.72", "W 1.64 -2.86 -0.01", "Se 3.24 -3.79 1.67", "Se 3.29 -3.77 -1.68", "W -4.92 -2.85 -0.08", "Se -3.30 -3.78 1.62", "Se -3.30 -3.86 -1.76", "Se -4.87 -0.95 1.58", "Se -5.00 -0.96 -1.79", "W -3.34 -0.05 -0.21", "Se -1.42 -0.90 -1.38"], "landing_from_above": ["In -1.77 -1.06 2.58", "W 3.28 -0.01 0.02", "Se -3.01 1.73 1.49", "Se -3.24 1.86 -1.76", "Se 1.16 -0.69 0.99", "W -1.54 2.96 -0.19", "Se 0.06 1.58 -1.29", "Se -1.59 4.72 1.61", "Se -1.65 4.82 -1.80", "W 1.66 2.93 -0.10", "Se 3.19 1.92 1.64", "Se 3.28 1.82 -1.70", "W -1.76 -2.83 -0.16", "Se -0.08 -3.68 1.58", "Se 0.07 -3.72 -1.70", "W 1.72 -2.82 0.02", "Se 3.26 -3.79 1.69", "Se 3.32 -3.76 -1.68", "W -4.96 -2.87 -0.09", "Se -3.32 -3.76 1.60", "Se -3.33 -3.86 -1.77", "Se -4.89 -0.99 1.59", "Se -5.03 -0.98 -1.80", "W -3.32 -0.17 -0.22", "Se -1.59 -0.97 -1.73"], "landing_from_below": ["In 1.72 -1.00 -2.76", "W 3.26 -0.08 0.02", "Se -3.05 1.76 1.52", "Se -3.29 1.90 -1.81", "Se 1.29 -0.75 1.31", "W -1.61 2.90 -0.20", "Se 0.08 1.66 -1.41", "Se -1.60 4.69 1.57", "Se -1.66 4.80 -1.79", "W 1.63 2.94 -0.12", "Se 3.17 1.91 1.61", "Se 3.26 1.80 -1.69", "W -1.75 -2.87 -0.14", "Se -0.08 -3.69 1.60", "Se 0.08 -3.72 -1.69", "W 1.71 -2.78 0.03", "Se 3.26 -3.80 1.68", "Se 3.32 -3.76 -1.68", "W -4.93 -2.85 -0.09", "Se -3.32 -3.76 1.61", "Se -3.31 -3.86 -1.78", "Se -4.87 -0.96 1.57", "Se -4.99 -0.96 -1.80", "W -3.32 -0.06 -0.21", "Se -1.42 -0.91 -1.46"], "deepest_minimum": ["In -0.64 0.16 0.61", "W 3.33 -0.09 0.04", "Se -3.22 1.85 1.57", "Se -3.29 1.90 -1.73", "Se 1.55 -0.85 1.58", "W -1.57 2.83 -0.12", "Se 0.10 1.75 -1.69", "Se -1.59 4.68 1.60", "Se -1.65 4.73 -1.76", "W 1.57 2.92 -0.14", "Se 3.17 1.93 1.58", "Se 3.27 1.78 -1.68", "W -1.71 -2.80 -0.14", "Se -0.08 -3.69 1.60", "Se 0.07 -3.71 -1.69", "W 1.71 -2.81 0.04", "Se 3.27 -3.81 1.69", "Se 3.30 -3.74 -1.68", "W -4.93 -2.84 -0.08", "Se -3.29 -3.73 1.60", "Se -3.29 -3.83 -1.76", "Se -4.88 -0.96 1.60", "Se -4.96 -0.95 -1.78", "W -3.31 -0.06 -0.15", "Se -1.61 -0.98 -1.83"], "top_of_the_path": ["In -1.30 -0.71 1.68", "W 3.32 0.01 0.02", "Se -3.21 1.90 1.58", "Se -3.29 1.94 -1.80", "Se 1.47 -0.82 1.37", "W -1.65 2.90 -0.14", "Se 0.07 1.55 -1.15", "Se -1.63 4.73 1.59", "Se -1.65 4.77 -1.77", "W 1.70 2.92 -0.06", "Se 3.25 1.93 1.66", "Se 3.27 1.84 -1.71", "W -1.68 -3.01 -0.08", "Se -0.03 -3.80 1.66", "Se 0.09 -3.75 -1.71", "W 1.69 -2.86 0.05", "Se 3.29 -3.83 1.67", "Se 3.28 -3.76 -1.68", "W -4.92 -2.85 -0.06", "Se -3.32 -3.82 1.64", "Se -3.32 -3.85 -1.76", "Se -4.91 -0.93 1.59", "Se -4.97 -0.96 -1.77", "W -3.37 0.06 -0.15", "Se -1.53 -0.98 -1.45"]}, "run_times": ["relaxation with r²SCAN+rVV10 in our DFT code (3 atoms): 8 s on 8 vCPUs (AMD EPYC).", "starting structures, relaxed by the learned potential PET-MAD-S 1.6 (77 atoms): 71 s on 4 vCPUs (AMD EPYC).", "r²SCAN+rVV10 relaxations in our DFT code, with searches for lower electronic states, 34 runs (77 to 78 atoms): 154 to 843 s each on 16 vCPUs (AMD EPYC, AMD EPYC 9755, Intel Xeon).", "a search for resting places and paths, by the learned potential PET-MAD-S 1.6 (78 atoms): 797 s on 8 vCPUs (AMD EPYC).", "r²SCAN+rVV10 climbing elastic band in our DFT code, with a search for lower electronic states at its top, 3 runs (78 atoms): 1,048 to 3,027 s each on 16 vCPUs (AMD EPYC, Intel Xeon).", "single points in our DFT code, with searches for lower electronic states, by r²SCAN+rVV10, rev-vdW-DF2, RPBE, 6 runs (1 to 78 atoms): 237 to 3,601 s each on 16 vCPUs (AMD EPYC, Intel Xeon).", "HSE06+rVV10 single point in our DFT code, started from r²SCAN+rVV10's, with searches for lower electronic states, 5 runs (1 to 78 atoms): 30 to 74 s each on one H100.", "single points in our DFT code, with searches for lower electronic states, by r²SCAN+rVV10 (77 atoms): 502 s on 16 vCPUs (Intel Xeon).", "HSE06+rVV10 single point in our DFT code, started from r²SCAN+rVV10's, with searches for lower electronic states (77 atoms): 62 s on one H200.", "r²SCAN+rVV10 relaxation of the solid metal in our DFT code (1 atoms): 17 s on 8 vCPUs (AMD EPYC)."]}